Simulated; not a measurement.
{"property": "hyperfine couplings of a paramagnetic defect, as ESR and ENDOR would see them", "host": "silicon", "formula": "Si", "defect": "N on a site of Si next to Zn on a site of Si", "symbol": "N_Si–Zn_Si", "charge": 0, "spin_S": "1/2", "method": "Every coupling is calculated by DFT, and not measured, in the plane-wave PAW program VASP 6.6.1 (a patched build), with the tensors as in Szász, Hornos, Marsman and Gali (Phys. Rev. B 88, 075202). Each is under its method's name: the screened hybrid HSE06; DD-PBE0, an unscreened hybrid with a share of 1/ε∞ = 0.089 of exact exchange (with ε∞ from HSE06 in our DFT code); the meta-GGA r²SCAN; or the GGA PBEsol. With less exact exchange a trapped carrier tends to spread further. The cell has 216 sites, on r²SCAN's lattice from our DFT code, with the Γ point alone, a cutoff of 400 eV and the PAW files N, Si_GW and Zn_GW. The starting structure and the spin came from an earlier search over sites, shapes and spins, in r²SCAN and HSE06 in our DFT code. That state was first relaxed more tightly in HSE06 in that program. HSE06 relaxed it at that spin, aiming at forces under 0.05 eV/Å. Each method was then made self-consistent at that one structure and spin, from HSE06's orbitals. To show the one k-point's error, which is probably smaller in the hybrids, PBEsol was also run on a 2×2×2 Monkhorst–Pack mesh. The contact term includes VASP's perturbative term for the core's polarisation at N, which VASP finds with a GGA's potential in every method. It leaves out the frozen core's polarisation at Si and Zn. The calculation is scalar-relativistic, with no spin–orbit coupling, and so has no g shift and no orbital term. It has no vibrations either. Nuclear spins, moments and abundances are from EasySpin's table, after Stone (IAEA INDC(NDS)-0658 and 0650). For Zn the quadrupole moment is from Stone's later table (INDC(NDS)-0833).", "lab_check": "For nuclei other than transition-metal guests' own, the method passed its check against 73 measured couplings of 45 centres: HSE06's median error in a coupling's size was 7%, with 65 within 30%. DD-PBE0's was 7%, r²SCAN's 10% and PBEsol's 19%. HSE06's median error in 16 measured quadrupole couplings' sizes was 8%, and 58 of 71 centres had the point group of their source's model. Signs weren't checked, and many of the measured values were read from abstracts or from others' tables. Another 8 measured centres have no finished calculation.", "known_error": "In tests in HSE06 on a few centres, the largest coupling of the atom with the most spin changed by up to 7% in a cell twice as large (5 centres, in SiC, AlN, Si₃N₄ and HfO₂), by up to 3% with a higher cutoff and finer grids (9 centres), and by under 1% when relaxed further (10). In the first two of those tests, weaker couplings changed by up to 11% and 6%. All of those were at the Γ point. For five more centres in smaller cells of InGaZnO₄, In₂O₃ and ZnO, three of them at a mean-value point, the higher cutoff and finer grids changed none by over 4%. In narrower gaps the spin reaches further, and the errors are larger: for Se⁺ in Si, in PBEsol, 512 sites on a mesh changed the nearest Si's coupling by about 20%, and a weaker one by over a factor of two. Each PAW file was tested on a few small radicals or free ions, against all-electron X2C in PySCF in the same functional, with the coupling's operator by our own code. Each isotope below has VASP's error in a for the worst test with s-like spin, and for the worst with pure p or d spin, whose a comes from polarisation alone, where there was such a test. Those errors are percentages of the all-electron HSE06 value, and a positive one lies on the side away from zero. With p or d spin, much of r²SCAN's and PBEsol's difference from HSE06 in a is this error in the core's treatment, so b and the atoms' spins compare the functionals more fairly. The field gradients weren't tested in that way. Quadrupole couplings of B, Zn, Ga, Ge and In may be somewhat off. Searching 61 defects again, with three times the random moves, found a lower state at 7 of their 183 stable charges (4%).", "definitions": "Couplings are for H = S·A·I, with the state's whole spin S, and include the sign of the isotope's magnetic moment. The isotropic part a is the contact term. The axial part b is half of the dipolar principal value of largest size, so an axial tensor has a + 2b along its axis and a − b across it. At g = 2, 28.0 MHz splits a line by 1 mT. Vzz is the electric field gradient's principal value of largest size, and η is |Vxx − Vyy|/|Vzz|. In the methods other than HSE06, b and Vzz are from the principal values whose axes lie nearest to HSE06's. An atom's spin is the net spin, in electrons, of all the space that is nearer to it than to any other atom, so a vacancy's is shared among its neighbours. The parts by angular momentum are those within its PAW sphere, which misses much of a diffuse orbital and can take in some of a neighbour's. Places are in Å from the defect's middle. They and the axes are in the Cartesian frame of the primitive cell below. A small v is a vacancy.", "notes": ["In PBEsol on the mesh a level is partly filled, or a filled one lies above an empty one, so there the state isn't a gapped ground state at this spin.", "The energy changes little in HSE06 as the spin is shared otherwise among its atoms, so a real centre may share it otherwise, or show an average."], "structure_in_HSE06": {"in_words": "One N lies 0.32 Å from a 4-fold site of Si, with 3 Si at 1.89 to 1.90 Å and 1 Zn at 2.41 Å. One Zn lies on a 4-fold site of Si, with 1 N at 2.41 Å and 3 Si at 2.41 to 2.55 Å. Those two atoms are 2.41 Å apart.", "atoms_as_element_x_y_z_spin": ["N -0.68 0.68 -0.72 0.01", "Zn 0.68 -0.68 0.72 0.13", "Si 0.58 1.69 -1.72 0.00", "Si -1.69 1.69 0.54 0.00", "Si -1.69 -0.58 -1.72 0.00", "Si -0.51 -2.24 2.11 0.05", "Si 2.24 0.51 2.11 0.05", "Si 2.25 -2.25 -0.54 0.27"]}, "spin_on_all_atoms_by_element": {"HSE06": {"N": 0.01, "Si": 0.87, "Zn": 0.13}, "DD-PBE0": {"N": 0.01, "Si": 0.89, "Zn": 0.11}, "r²SCAN": {"N": 0.01, "Si": 0.89, "Zn": 0.1}, "PBEsol": {"N": 0.01, "Si": 0.91, "Zn": 0.08}, "PBEsol on the mesh": {"N": 0.01, "Si": 0.9, "Zn": 0.09}}, "isotopes": {"⁶⁷Zn": {"I": "5/2", "γ/2π_MHz/T": 2.669, "Q_barn": 0.122, "natural_abundance_percent": 4.1, "tests_on_radicals": {"with s-like spin": {"all_electron_a_in_HSE06_MHz": 577, "VASP's_error_percent": {"HSE06": -2, "r²SCAN": -1, "PBEsol": 0}}, "VASP's_error_in_b_in_HSE06_percent": 3}}, "¹⁴N": {"I": "1", "γ/2π_MHz/T": 3.078, "Q_barn": 0.02044, "natural_abundance_percent": 99.632, "tests_on_radicals": {"with s-like spin": {"all_electron_a_in_HSE06_MHz": 127, "VASP's_error_percent": {"HSE06": 2, "r²SCAN": 13, "PBEsol": 5}}, "with pure p spin": {"all_electron_a_in_HSE06_MHz": 26.2, "VASP's_error_percent": {"HSE06": 6, "r²SCAN": 67, "PBEsol": 22}}, "VASP's_error_in_b_in_HSE06_percent": 3}}, "²⁹Si": {"I": "1/2", "γ/2π_MHz/T": -8.465, "natural_abundance_percent": 4.6832, "tests_on_radicals": {"with s-like spin": {"all_electron_a_in_HSE06_MHz": -416, "VASP's_error_percent": {"HSE06": 1, "r²SCAN": -5, "PBEsol": 2}}, "with pure p spin": {"all_electron_a_in_HSE06_MHz": -145, "VASP's_error_percent": {"HSE06": 3, "r²SCAN": -15, "PBEsol": 8}}, "VASP's_error_in_b_in_HSE06_percent": -1}}}, "about_the_shells": "No symmetry was imposed on the runs. The approximate point group has those of the crystal's operations that keep the nearby atoms within 0.07 Å (0.2 Å in a flexible network, if its bonds match), and the main spins and their couplings within 15%, in HSE06 or on a mesh if one was run. Spins and tensors are averaged over it, since the supercell and its k-point often have less symmetry than the defect. Where they split like nuclei by more than that, the group found is too low. A shell is the nuclei of one element that lie about as far from the defect's middle and whose principal values match within about 5% of the largest, by symmetry or by chance. Its values are their mean, and its place, neighbours and axis are those of one of them. Only the defect's own atoms, those with the most spin and the most strongly coupled are given, and none that lies nearly as close to the defect's image in the next cell. The values are for one frozen structure, whose spin can be gathered on fewer atoms than ESR finds. A real centre that hops or tunnels between like distortions shows their average, and one on another of the host's sites may differ.", "approximate_point_group": "Cs", "shells": [{"nucleus": "⁶⁷Zn", "count": 1, "role": "the defect's own", "place_Å": "0.68 -0.68 0.72", "from_the_nearest_atom_with_the_most_spin_Å": 2.55, "neighbours": "1 N at 2.41 Å and 3 Si at 2.41 to 2.55 Å", "spin_on_each_atom": {"HSE06": 0.126, "DD-PBE0": 0.107, "r²SCAN": 0.104, "PBEsol": 0.085, "PBEsol on the mesh": 0.092}, "spin_in_its_sphere_in_HSE06": {"s": -0.004, "p": 0.055, "d": 0.009}, "isotropic_a_MHz": {"HSE06": -26.6, "DD-PBE0": -16.7, "r²SCAN": -16.3, "PBEsol": -5.58, "PBEsol on the mesh": -6.84}, "axial_b_MHz": {"HSE06": 9.79, "DD-PBE0": 8.28, "r²SCAN": 8.22, "PBEsol": 6.41, "PBEsol on the mesh": 4.8}, "principal_values_in_HSE06_MHz": [-36.6, -36.2, -7.01], "axis_of_b_in_HSE06": "-0.45 0.45 0.77", "quadrupole_coupling_eQVzz/h_MHz": {"HSE06": -28.7, "DD-PBE0": -26.6, "r²SCAN": -26.9, "PBEsol": -24.0, "PBEsol on the mesh": -20.0}, "η_in_HSE06": 0.41}, {"nucleus": "¹⁴N", "count": 1, "role": "the defect's own", "place_Å": "-0.68 0.68 -0.72", "from_the_nearest_atom_with_the_most_spin_Å": 4.15, "neighbours": "3 Si at 1.89 to 1.90 Å", "spin_on_each_atom": {"HSE06": 0.005, "DD-PBE0": 0.006, "r²SCAN": 0.007, "PBEsol": 0.007, "PBEsol on the mesh": 0.005}, "spin_in_its_sphere_in_HSE06": {"p": 0.003}, "isotropic_a_MHz": {"HSE06": -0.66, "DD-PBE0": -0.34, "r²SCAN": 0.24, "PBEsol": -0.08, "PBEsol on the mesh": -0.28}, "core's_part_of_a_in_HSE06_MHz": -0.23, "axial_b_MHz": {"HSE06": 0.39, "DD-PBE0": 0.42, "r²SCAN": 0.44, "PBEsol": 0.45, "PBEsol on the mesh": 0.23}, "principal_values_in_HSE06_MHz": [-1.14, -0.97, 0.12], "axis_of_b_in_HSE06": "-0.45 0.45 0.77", "quadrupole_coupling_eQVzz/h_MHz": {"HSE06": -2.2, "DD-PBE0": -2.11, "r²SCAN": -2.16, "PBEsol": -1.94, "PBEsol on the mesh": -1.91}, "η_in_HSE06": 0.03}, {"nucleus": "²⁹Si", "count": 1, "role": "the one with the most spin in HSE06", "place_Å": "2.25 -2.25 -0.54", "neighbours": "3 Si at 2.34 Å and 1 Zn at 2.55 Å", "spin_on_each_atom": {"HSE06": 0.275, "DD-PBE0": 0.219, "r²SCAN": 0.218, "PBEsol": 0.162, "PBEsol on the mesh": 0.141}, "spin_in_its_sphere_in_HSE06": {"s": 0.014, "p": 0.109, "d": 0.001}, "isotropic_a_MHz": {"HSE06": -104, "DD-PBE0": -80.6, "r²SCAN": -95.6, "PBEsol": -65.4, "PBEsol on the mesh": -54.3}, "axial_b_MHz": {"HSE06": -35.7, "DD-PBE0": -28.5, "r²SCAN": -28.2, "PBEsol": -20.7, "PBEsol on the mesh": -17.4}, "principal_values_in_HSE06_MHz": [-175, -68.9, -67.2], "axis_of_b_in_HSE06": "-0.56 0.56 0.62"}, {"nucleus": "²⁹Si", "count": 2, "place_Å": "-0.51 -2.24 2.11", "from_the_nearest_atom_with_the_most_spin_Å": 3.83, "neighbours": "3 Si at 2.32 to 2.36 Å and 1 Zn at 2.41 Å", "spin_on_each_atom": {"HSE06": 0.054, "DD-PBE0": 0.047, "r²SCAN": 0.046, "PBEsol": 0.039, "PBEsol on the mesh": 0.053}, "spin_in_its_sphere_in_HSE06": {"s": 0.003, "p": 0.021, "d": 0.002}, "isotropic_a_MHz": {"HSE06": -21.2, "DD-PBE0": -15.8, "r²SCAN": -20.0, "PBEsol": -12.7, "PBEsol on the mesh": -18.7}, "axial_b_MHz": {"HSE06": -7.02, "DD-PBE0": -6.07, "r²SCAN": -5.92, "PBEsol": -4.81, "PBEsol on the mesh": -5.99}, "principal_values_in_HSE06_MHz": [-35.3, -14.8, -13.6], "axis_of_b_in_HSE06": "-0.60 -0.31 0.74"}, {"nucleus": "²⁹Si", "count": 2, "place_Å": "-1.84 -0.90 3.51", "from_the_nearest_atom_with_the_most_spin_Å": 5.92, "neighbours": "4 Si at 2.35 to 2.36 Å", "spin_on_each_atom": {"HSE06": 0.036, "DD-PBE0": 0.034, "r²SCAN": 0.035, "PBEsol": 0.031, "PBEsol on the mesh": 0.027}, "spin_in_its_sphere_in_HSE06": {"s": 0.002, "p": 0.015, "d": 0.001}, "isotropic_a_MHz": {"HSE06": -13.6, "DD-PBE0": -11.4, "r²SCAN": -15.7, "PBEsol": -10.8, "PBEsol on the mesh": -9.62}, "axial_b_MHz": {"HSE06": -5.05, "DD-PBE0": -4.85, "r²SCAN": -4.87, "PBEsol": -4.31, "PBEsol on the mesh": -3.21}, "principal_values_in_HSE06_MHz": [-23.7, -8.85, -8.29], "axis_of_b_in_HSE06": "-0.56 0.50 0.66"}, {"nucleus": "²⁹Si", "count": 2, "place_Å": "4.94 -2.22 -3.25", "from_the_nearest_atom_with_the_most_spin_Å": 3.82, "neighbours": "4 Si at 2.36 to 2.37 Å", "spin_on_each_atom": {"HSE06": 0.034, "DD-PBE0": 0.031, "r²SCAN": 0.031, "PBEsol": 0.027, "PBEsol on the mesh": 0.024}, "spin_in_its_sphere_in_HSE06": {"s": 0.002, "p": 0.014, "d": 0.001}, "isotropic_a_MHz": {"HSE06": -13.0, "DD-PBE0": -10.7, "r²SCAN": -14.7, "PBEsol": -9.87, "PBEsol on the mesh": -8.25}, "axial_b_MHz": {"HSE06": -4.95, "DD-PBE0": -4.51, "r²SCAN": -4.52, "PBEsol": -3.81, "PBEsol on the mesh": -3.1}, "principal_values_in_HSE06_MHz": [-22.9, -8.31, -7.76], "axis_of_b_in_HSE06": "-0.60 0.49 0.63"}, {"nucleus": "²⁹Si", "count": 1, "place_Å": "4.95 -4.94 -0.53", "from_the_nearest_atom_with_the_most_spin_Å": 3.81, "neighbours": "4 Si at 2.36 to 2.37 Å", "spin_on_each_atom": {"HSE06": 0.026, "DD-PBE0": 0.025, "r²SCAN": 0.026, "PBEsol": 0.023, "PBEsol on the mesh": 0.019}, "spin_in_its_sphere_in_HSE06": {"s": 0.001, "p": 0.012, "d": 0.001}, "isotropic_a_MHz": {"HSE06": -10.6, "DD-PBE0": -8.96, "r²SCAN": -12.6, "PBEsol": -8.26, "PBEsol on the mesh": -6.7}, "axial_b_MHz": {"HSE06": -3.99, "DD-PBE0": -3.83, "r²SCAN": -3.85, "PBEsol": -3.39, "PBEsol on the mesh": -2.62}, "principal_values_in_HSE06_MHz": [-18.6, -6.73, -6.56], "axis_of_b_in_HSE06": "-0.56 0.56 0.61"}, {"nucleus": "²⁹Si", "count": 1, "place_Å": "3.58 -3.58 0.85", "from_the_nearest_atom_with_the_most_spin_Å": 2.34, "neighbours": "4 Si at 2.34 to 2.37 Å", "spin_on_each_atom": {"HSE06": 0.009, "DD-PBE0": 0.011, "r²SCAN": 0.008, "PBEsol": 0.012, "PBEsol on the mesh": 0.011}, "spin_in_its_sphere_in_HSE06": {"s": -0.001, "p": 0.001, "d": 0.003}, "isotropic_a_MHz": {"HSE06": 7.14, "DD-PBE0": 5.12, "r²SCAN": 3.85, "PBEsol": 2.87, "PBEsol on the mesh": 2.12}, "axial_b_MHz": {"HSE06": -1.49, "DD-PBE0": -1.57, "r²SCAN": -1.44, "PBEsol": -1.53, "PBEsol on the mesh": -1.13}, "principal_values_in_HSE06_MHz": [9.39, 7.88, 4.15], "axis_of_b_in_HSE06": "0.66 -0.66 -0.34"}], "agreement_between_methods": {"about": "Each is against HSE06. The overlap is 1 − Σ|s − s′|/Σ(|s| + |s′|) over all atoms, and is 1 where their spins are the same. The counts and the mean are over the shells above that have a principal value of 5 MHz or more in HSE06, and the mean is of the changes' sizes, in the principal value whose axis lies nearest to that of HSE06's largest.", "DD-PBE0": {"overlap_of_the_atoms'_spins": 0.9, "shells_with_the_same_sign_of_a": "7 of 7", "same_strongest_shell": true, "mean_change_in_the_largest_principal_value_percent": 19}, "r²SCAN": {"overlap_of_the_atoms'_spins": 0.88, "shells_with_the_same_sign_of_a": "7 of 7", "same_strongest_shell": true, "mean_change_in_the_largest_principal_value_percent": 16}, "PBEsol": {"overlap_of_the_atoms'_spins": 0.77, "shells_with_the_same_sign_of_a": "7 of 7", "same_strongest_shell": true, "mean_change_in_the_largest_principal_value_percent": 36}}, "host_crystal": {"space_group": "Fd-3m", "primitive_cell_Å": ["0.0000 2.7221 -2.7221", "-2.7221 -2.7221 0.0000", "0.0000 2.7221 2.7221"], "supercell_matrix": [[-3, -6, -3], [-3, 0, 3], [-3, 0, -3]], "nearest_image_Å": 16.3}, "run_times": ["a rough start in PBEsol or PBEsol+U, an HSE06 relaxation, and the couplings in HSE06 and then in the three other methods, and in PBEsol on a mesh, in VASP (216 atoms): 6,207 s on 32 vCPUs (AMD EPYC)."]}